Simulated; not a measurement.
{"material": "amorphous In₆₈Ga₃₂ oxide", "family": "amorphous oxide semiconductors", "design": {"base": "In", "second": "Ga", "second_percent": 32, "third": null, "third_percent": 0, "fourth": null, "fourth_percent": 0}, "nominal_atomic_percent": {"Ga": 12.8, "In": 27.2, "O": 60.0}, "method": "One cell of this glass, which learned potentials quenched from the melt and DFT then relaxed. One cell's values scatter about the glass's. Springs kept the hot anions from pairing. So fast a quench leaves more disorder than a real glass has, and the composition may really crystallise or unmix. VASP then calculated the cells in r²SCAN+rVV10 at one k-point, without spin. A cell counts as relaxed if no force is over 0.15 eV/Å. A learned potential proposes how the ions follow a strain or a field, and directions in which it slides are pinned. That can leave one cell's modulus a fifth too high. The moduli are Voigt's averages, an upper bound. Neighbours are counted within 1.32 times the cation's usual distance to its three nearest anions, and their means are over the cations. The mean bond length averages each kind of bond's median. The formation energy is from the elements' crystals and molecules, whose runs had their own cutoff and k-meshes, with no correction. The electrons' responses are plain r²SCAN's. The spectrum is of independent electrons on a finer mesh, with the empty bands raised by HSE06's shift. Tauc's line is fitted where α is 30,000 to 200,000 per cm, and no gap is given where it ends well below the cells' lowest transitions. The index is at 633 nm, from ε∞ in a finite field, with that spectrum's dispersion.", "check_against_measurements": {"summary": "Against measurements on dense films and bulk glasses of oxides and oxynitrides, this method's mean error, and its root-mean-square error in a change, were: density 1% low and 5% (45 cases); Young's modulus 18% low and 21% (29 cases); index 1% high and 3% (34 cases); dielectric constant κ 3% low and 37% (76 cases); Tauc gap 13% low and 23% (31 cases, and 1 with no value). Over amorphous materials of all sorts, they were 1% high and 2% for 50 bond lengths, and 1% high and 13% for 53 coordination numbers. No formation energy or thermal conductivity was compared.", "properties": {"density": {"bar": "met", "least_change_taken_as_resolved": "12%"}, "Young's modulus": {"bar": "missed, with an error in a change of 21% (23% among films), against a bar of 11% and 64% for predicting no change", "least_change_taken_as_resolved": "26%"}, "refractive index": {"bar": "missed, with an error in a change of 4.1% among films, against a bar of 3.5% and 19% for predicting no change", "least_change_taken_as_resolved": "7%"}, "dielectric constant κ": {"bar": "missed, with an error in a change of 37% (45% among films), against a bar of 15% and 90% for predicting no change", "least_change_taken_as_resolved": "57%"}, "mean bond length": {"bar": "missed, with an error in a change of 2.7% among films, against a bar of 2% and 22% for predicting no change", "least_change_taken_as_resolved": "4%"}, "mean coordination number": {"bar": "missed, with an error in a change of 13% (15% among films), against a bar of 10% and 69% for predicting no change", "least_change_taken_as_resolved": "17%"}}}, "atoms_in_the_cell": {"Ga": 13, "In": 27, "O": 60}, "density_g_per_cm3": 6.212, "youngs_modulus_gpa": 98.572, "mean_coordination": 5.175, "mean_bond_length_angstrom": 2.076, "formation_energy_ev_per_atom": -1.827, "bulk_modulus_gpa": 86.779, "shear_modulus_gpa": 37.603, "failures": [], "structure_from_the_learned_potential": {"cubic_cell_side_angstrom": 11.008, "positions_angstrom": {"Ga": [[10.387, 5.24, 9.027], [4.818, 6.441, 0.885], [9.458, 1.982, 4.79], [9.761, 4.97, 3.428], [6.257, 3.86, 0.621], [7.7, 5.706, 7.328], [7.495, 7.158, 2.681], [10.335, 6.962, 0.759], [7.013, 4.404, 4.32], [8.136, 10.062, 2.709], [0.747, 2.248, 9.855], [8.319, 10.985, 7.23], [6.948, 2.706, 6.643]], "In": [[8.454, 9.857, 10.408], [3.472, 4.43, 9.979], [3.02, 2.209, 6.994], [2.269, 10.709, 9.012], [4.396, 3.229, 3.708], [1.547, 7.327, 9.028], [0.175, 8.869, 3.481], [2.653, 0.26, 3.515], [7.524, 1.902, 2.489], [6.331, 8.168, 6.483], [4.823, 8.967, 9.556], [1.19, 5.886, 5.808], [5.496, 1.789, 9.029], [2.469, 8.808, 1.159], [4.183, 6.445, 3.943], [0.691, 0.131, 6.508], [5.808, 0.399, 5.193], [3.673, 1.146, 0.576], [8.726, 2.364, 9.714], [10.679, 0.973, 1.675], [4.149, 5.347, 6.986], [3.024, 9.054, 6.104], [7.669, 6.858, 10.294], [1.561, 4.437, 1.584], [10.233, 8.121, 6.787], [5.111, 9.199, 2.879], [1.384, 3.192, 4.406]], "O": [[3.095, 6.892, 5.78], [1.241, 1.533, 8.177], [8.141, 5.849, 3.829], [8.542, 5.497, 8.969], [3.058, 1.937, 4.915], [10.409, 3.444, 9.039], [5.183, 4.832, 4.93], [2.846, 0.037, 7.033], [9.931, 10.176, 7.01], [4.873, 2.814, 10.847], [6.878, 8.649, 9.626], [2.376, 4.188, 6.306], [0.131, 6.285, 7.651], [5.954, 6.263, 7.494], [5.425, 1.545, 6.936], [10.897, 4.603, 4.819], [3.279, 5.473, 0.76], [3.411, 1.983, 2.4], [10.316, 1.441, 10.703], [1.773, 3.514, 10.7], [8.033, 0.38, 9.017], [1.462, 9.984, 4.894], [4.525, 8.144, 0.404], [9.217, 0.803, 3.363], [6.334, 2.457, 4.71], [8.442, 1.594, 6.303], [3.162, 6.073, 8.733], [1.003, 10.56, 2.355], [8.498, 6.531, 1.162], [3.287, 8.01, 2.934], [10.767, 5.455, 1.984], [4.156, 3.418, 8.27], [4.588, 8.818, 7.519], [6.925, 8.773, 1.948], [6.161, 3.61, 2.473], [0.587, 8.027, 1.583], [0.126, 7.486, 5.044], [3.743, 10.41, 1.761], [4.215, 10.238, 4.606], [2.732, 4.657, 3.433], [8.683, 10.906, 1.131], [0.156, 1.75, 5.345], [4.466, 0.124, 9.768], [9.547, 8.125, 10.31], [7.684, 4.329, 6.134], [5.791, 7.881, 4.514], [1.845, 0.804, 10.704], [6.585, 0.105, 3.186], [5.99, 5.465, 10.746], [8.706, 3.355, 3.713], [0.572, 2.725, 2.494], [7.114, 2.972, 8.534], [7.707, 2.736, 0.516], [5.738, 6.296, 2.433], [0.333, 6.134, 10.347], [2.462, 8.921, 10.045], [9.108, 8.716, 3.424], [7.056, 10.128, 6.262], [8.301, 7.394, 6.838], [1.252, 8.882, 7.578]]}}, "structure_relaxed_by_dft": {"cubic_cell_side_angstrom": 10.991, "positions_angstrom": {"Ga": [[10.383, 5.221, 9.009], [4.8, 6.447, 0.887], [9.444, 1.972, 4.788], [9.74, 4.945, 3.417], [6.255, 3.876, 0.625], [7.7, 5.687, 7.321], [7.491, 7.158, 2.679], [10.313, 6.947, 0.757], [6.994, 4.396, 4.305], [8.127, 10.051, 2.72], [0.752, 2.219, 9.835], [8.285, 10.967, 7.232], [6.932, 2.711, 6.633]], "In": [[8.426, 9.864, 10.393], [3.498, 4.417, 9.963], [3.046, 2.193, 6.986], [2.282, 10.663, 8.987], [4.382, 3.233, 3.697], [1.557, 7.306, 9.024], [0.177, 8.849, 3.485], [2.638, 0.273, 3.506], [7.525, 1.887, 2.458], [6.319, 8.151, 6.476], [4.813, 8.947, 9.544], [1.193, 5.871, 5.786], [5.535, 1.762, 9.035], [2.446, 8.834, 1.165], [4.173, 6.448, 3.937], [0.686, 0.127, 6.508], [5.779, 0.401, 5.189], [3.64, 1.168, 0.561], [8.715, 2.386, 9.691], [10.661, 0.968, 1.663], [4.148, 5.333, 6.974], [3.025, 9.044, 6.075], [7.648, 6.86, 10.27], [1.558, 4.423, 1.573], [10.222, 8.112, 6.808], [5.106, 9.202, 2.852], [1.382, 3.184, 4.403]], "O": [[3.089, 6.888, 5.775], [1.256, 1.523, 8.155], [8.131, 5.838, 3.823], [8.535, 5.481, 8.975], [3.069, 1.935, 4.903], [10.413, 3.42, 9.0], [5.167, 4.831, 4.933], [2.864, 0.031, 7.009], [9.909, 10.164, 7.052], [4.883, 2.801, 10.839], [6.871, 8.65, 9.575], [2.374, 4.174, 6.303], [0.147, 6.277, 7.64], [5.949, 6.247, 7.488], [5.418, 1.528, 6.945], [10.867, 4.583, 4.825], [3.261, 5.469, 0.757], [3.367, 2.019, 2.379], [10.281, 1.418, 10.672], [1.808, 3.468, 10.689], [7.95, 0.408, 9.017], [1.446, 9.979, 4.884], [4.541, 8.166, 0.432], [9.212, 0.756, 3.381], [6.31, 2.456, 4.712], [8.43, 1.594, 6.309], [3.173, 6.064, 8.723], [0.999, 10.532, 2.334], [8.474, 6.506, 1.148], [3.272, 8.016, 2.933], [10.745, 5.43, 1.971], [4.175, 3.411, 8.258], [4.573, 8.794, 7.508], [6.92, 8.768, 1.918], [6.148, 3.6, 2.473], [0.588, 8.002, 1.593], [0.135, 7.488, 5.057], [3.738, 10.427, 1.754], [4.199, 10.223, 4.585], [2.712, 4.669, 3.432], [8.63, 10.93, 1.132], [0.167, 1.74, 5.337], [4.456, 0.121, 9.759], [9.54, 8.14, 10.296], [7.696, 4.323, 6.111], [5.787, 7.876, 4.495], [1.816, 0.751, 10.688], [6.563, 0.11, 3.183], [5.961, 5.469, 10.71], [8.691, 3.324, 3.684], [0.557, 2.713, 2.485], [7.103, 3.008, 8.524], [7.719, 2.767, 0.511], [5.732, 6.275, 2.433], [0.345, 6.108, 10.341], [2.475, 8.884, 10.042], [9.089, 8.669, 3.404], [7.032, 10.108, 6.245], [8.296, 7.386, 6.834], [1.261, 8.894, 7.595]]}}, "run_times": ["melt and quench on the learned potential PET-MAD-S 1.6, 6 runs (100 atoms): 5,705 to 9,880 s each on 4 vCPUs (AMD EPYC, Intel Xeon).", "r²SCAN+rVV10 relaxation in VASP, 6 runs (100 atoms): 1,916 to 5,746 s each on 16 vCPUs (AMD EPYC, Intel Xeon).", "r²SCAN response to a field in VASP, 4 runs (100 atoms): 1,601 to 3,442 s each on 16 vCPUs (AMD EPYC, Intel Xeon).", "r²SCAN+rVV10 force constants in VASP, 4 runs (100 atoms): 1,294 to 2,213 s each on 16 vCPUs (AMD EPYC, Intel Xeon).", "r²SCAN+rVV10 elastic constants in VASP, 6 runs (100 atoms): 2,429 to 3,262 s each on 16 vCPUs (AMD EPYC, Intel Xeon).", "HSE06 levels in VASP, 4 runs (100 atoms): 284 to 384 s each on 16 vCPUs (AMD EPYC, Intel Xeon).", "r²SCAN optical spectrum in VASP, 4 runs (100 atoms): 1,127 to 3,348 s each on 16 vCPUs (AMD EPYC, Intel Xeon)."]}